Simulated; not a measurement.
{"formula": "SmIr2P2", "space_group": "P4/nmm", "property": "Bader charges", "method": {"name": "r²SCAN, with Bader's analysis of the density", "program": "our DFT code", "known_error": "In our tests on ten compounds of lanthanides with 4f in the core, our DFT code's charge on the lanthanide was 0.03 to 0.08 e higher than VASP's, and no other element's differed by more."}, "notes": ["Sites are numbered by element in the order of the structure's list, and are given only where an element's atoms differ by 0.05 e or more.", "A Bader charge is not an oxidation state: in a salt it's usually smaller, and in an alloy it also counts how the atoms share the space.", "Our own script averages the atoms' charges, and gives any maximum of the density on a bond between two like atoms of a non-metal or metalloid to those atoms.", "Electrons between the atoms, as in an electride, count as an atom's unless the density has a maximum there.", "The values leave out spin–orbit coupling.", "The remaining notes are on the crystal's structure and ground state.", "Sm is calculated as trivalent, with its 4f electrons held in the core, so their moment and levels are left out. Its PAW file is pslibrary's, regenerated with an added f projector that was set by agreement with VASP.", "The ground state's values with spin–orbit coupling are our DFT code's without it, plus the changes that VASP finds in r²SCAN, since our DFT code can't add it with our PAW files that hold 4f electrons in the core."], "values": {"mean_charges_e": {"Sm": 1.66, "Ir": -0.63, "P": -0.2}, "charges_of_unlike_sites_e": {"Ir1": -0.52, "Ir2": -0.75, "P1": -0.13, "P2": -0.27}, "mean_basin_volumes_Å3": {"Sm": 16.5, "Ir": 18.5, "P": 14.0}}, "structure": {"origin_choice": 2, "cell": {"a": 4.137, "c": 9.545}, "sites": [["Sm", "2c", 0.25, 0.25, 0.2578], ["Ir", "2a", 0.75, 0.25, 0], ["Ir", "2c", 0.25, 0.25, 0.6133], ["P", "2b", 0.75, 0.25, 0.5], ["P", "2c", 0.25, 0.25, 0.8599]], "relaxed_in": "r²SCAN", "starting_structure": "a calculated one from the Materials Project"}, "ground_state": {"method": "r²SCAN", "program": "our DFT code", "energy_above_hull_meV_per_atom": 0, "magnetic_order_without_4f_moments": "none"}, "run_times": {"this_property": ["Our DFT code, r²SCAN single point with Bader charges (10 atoms, 576 k-points): 46 s on 4 vCPUs (Intel Xeon)."]}}